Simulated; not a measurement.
{"formula": "SrLaAgTe2Se", "space_group": "Cmcm", "property": "orbital make-up of the electronic states", "method": {"name": "r²SCAN+rVV10, with Löwdin's projections of the states", "program": "our DFT code", "known_error": "In our tests on 61 crystals, our DFT code and VASP agreed within 0.05 eV on a centre and 1 point on a share nine times in ten, but another choice of orbitals often changes a share by 10 to 60% of itself, and typically moves a centre by 0.1 eV, or by 0.3 for an early metal's d and 0.7 for a metal's p."}, "notes": ["Our DFT code projects the states on free atoms' orbitals, made orthogonal by Löwdin's method, and our own script averages over energy, so counts and shares are approximate.", "A shell's centre is the mean energy of the middle 80% of its filled states, over all its element's atoms, and its marks are the means around their 10% and 90% points. Its count includes its share of the bonds, so a formally empty shell has one too.", "Energies are from the valence-band top, and states are counted down to −12 eV, or −17 for La 5d, Te 5s, Te 5p and Se 4p. A shell may have gaps between its marks, so its centre is a mean and needn't be a level. Weight in a distant band can pull a mark far out, and the centre too.", "The shares of the highest filled and the lowest empty state are means over any states that are degenerate with them. Those within 0.3 eV can differ, since a flatter band nearby can outweigh that state.", "The rest of the states lies in shells that aren't named, such as most elements' outer s, or in no orbital, as between the atoms. Most metals' empty p shells aren't projected on, so their neighbours' counts and shares take in part of that weight.", "The empty d shell of Sr is projected on for the shares, and not for the counts.", "The d shells of Sr and La are wide enough to take in part of the neighbours' states, so their weight in the filled states can be too high.", "The f shell of La is empty in the free atom, so its count is mixed in from other states, and its weight in the filled states depends much on the projection.", "r²SCAN puts the empty f levels of La too low, so their share of the lowest empty states can be too high.", "These states are calculated without spin–orbit coupling, which would split Se 4p and Te 5p.", "The remaining notes are on the crystal's structure and ground state.", "r²SCAN+rVV10 puts Cu's and Ag's filled d levels too high, so such a compound's gap is typically 0.6 to 1.1 eV too narrow, and can close.", "With spin–orbit coupling a gap in r²SCAN+rVV10 is usually too narrow, so it needn't be nearer the real one than the gap without."], "structure": {"cell": {"a": 4.475, "b": 14.593, "c": 11.16}, "sites": [["Ag", "4c", 0, 0.4773, 0.25], ["Sr", "4c", 0, 0.7359, 0.25], ["La", "4a", 0, 0, 0], ["Te", "8f", 0, 0.3497, 0.0643], ["Se", "4c", 0, 0.0831, 0.25]], "relaxed_in": "r²SCAN+rVV10", "starting_structure": "a calculated one from the Open Quantum Materials Database"}, "values": {"filled_shells": {"Ag 4d": {"electrons_per_atom": 9.8, "centre_eV": -4.11, "lower_mark_eV": -4.6, "upper_mark_eV": -2.2}, "La 5d": {"electrons_per_atom": 1.9, "centre_eV": null, "lower_mark_eV": null, "upper_mark_eV": -0.9}, "La 4f": {"electrons_per_atom": 0.2, "centre_eV": -1.21, "lower_mark_eV": -3.4, "upper_mark_eV": -0.4}, "Te 5s": {"electrons_per_atom": 1.8, "centre_eV": -10.36, "lower_mark_eV": -10.7, "upper_mark_eV": -8.7}, "Te 5p": {"electrons_per_atom": 4.9, "centre_eV": -1.83, "lower_mark_eV": -3.8, "upper_mark_eV": -0.6}, "Se 4p": {"electrons_per_atom": 4.9, "centre_eV": -2.63, "lower_mark_eV": -4.6, "upper_mark_eV": -1.0}}, "shares_within_0.3_eV_of_the_valence_band_top_percent": {"Te 5p": 62, "Se 4p": 15, "Ag 4d": 8, "La 4f": 6, "La 5d": 4, "Sr 4d": 1, "the rest": 4}, "shares_within_0.3_eV_of_the_conduction_band_bottom_percent": {"La 5d": 62, "Sr 4d": 18, "Te 5p": 6, "La 4f": 3, "Se 4p": 2, "Ag 4d": 2, "the rest": 6}, "shares_of_the_highest_filled_state_percent": {"Te 5p": 67, "Se 4p": 12, "Ag 4d": 8, "La 4f": 8, "the rest": 5}, "shares_of_the_lowest_empty_state_percent": {"La 5d": 63, "Sr 4d": 21, "Te 5p": 4, "Se 4p": 3, "Ag 4d": 3, "the rest": 6}}, "ground_state": {"method": "r²SCAN+rVV10", "program": "our DFT code", "energy_above_hull_meV_per_atom": 32, "magnetic_order": "none"}, "notes_on_the_results": {"notes": ["Part of La 5d lies far down, among the s bands, which pull its lower mark down to −9.3 eV, and can pull its centre too, which comes out at −2.83 eV, so neither is given as a value."]}, "run_times": {"this_property": ["Our DFT code, r²SCAN+rVV10 single point with density of states, 2 runs (12 atoms, 108 k-points, 845-point k-mesh for the density of states): 47 to 49 s each on 16 vCPUs (AMD EPYC).", "Of these, the runs added for the analysis of the shells (methods run: r²SCAN+rVV10) used 13 vCPU-minutes.", "Of these, the runs added for the analysis of the band edges (methods run: r²SCAN+rVV10) used 13 vCPU-minutes.", "A calculation may also rest on runs that weren't added for it."]}}